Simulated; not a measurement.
{"formula": "Ba3Pa2As2O5", "space_group": "I4/mmm", "property": "Bader charges", "method": {"name": "r²SCAN, with Bader's analysis of the density", "program": "our DFT code", "known_error": "In our tests on over 100 crystals, our DFT code's and VASP's mean charges of an element differed by 0.01 e in the median, and by about 0.3 e at most, in perchlorates, where our DFT code's match a calculation with all the electrons."}, "notes": ["Sites are numbered by element in the order of the structure's list, and are given only where an element's atoms differ by 0.05 e or more.", "A Bader charge is not an oxidation state: in a salt it's usually smaller, and in an alloy it also counts how the atoms share the space.", "Our own script averages the atoms' charges, and gives any maximum of the density on a bond between two like atoms of a non-metal or metalloid to those atoms.", "The values leave out spin–orbit coupling.", "The remaining notes are on the crystal's structure and ground state.", "Few compounds of Pa have been made, so a missing competing phase is likelier than usual.", "The ground state's two gaps alone don't show whether spin–orbit coupling has inverted the bands.", "Where empty 5f levels set the gap, that in r²SCAN can be far narrower than a hybrid functional's, and we haven't tested it against measurement.", "With spin–orbit coupling a gap in r²SCAN is usually too narrow, unless the bands are inverted, so it needn't be nearer the real one than the gap without."], "structure": {"cell": {"a": 4.461, "c": 27.407}, "sites": [["Ba", "2a", 0, 0, 0], ["Ba", "4e", 0, 0, 0.1928], ["Pa", "4e", 0, 0, 0.4202], ["As", "4e", 0, 0, 0.3187], ["O", "2b", 0, 0, 0.5], ["O", "8g", 0, 0.5, 0.0699]], "relaxed_in": "r²SCAN", "starting_structure": "a calculated one from the Alexandria database"}, "values": {"mean_charges_e": {"Ba": 1.42, "Pa": 2.72, "As": -1.61, "O": -1.3}, "charges_of_unlike_sites_e": {"Ba1": 1.6, "Ba2": 1.33}, "mean_basin_volumes_Å3": {"Ba": 27.0, "Pa": 17.6, "As": 38.4, "O": 16.0}}, "ground_state": {"method": "r²SCAN", "program": "our DFT code", "energy_above_hull_meV_per_atom": 42, "magnetic_order": "none"}, "run_times": {"this_property": ["Our DFT code, r²SCAN single point with Bader charges (12 atoms, 144 k-points): 39 s on 4 vCPUs (Intel Xeon)."]}}